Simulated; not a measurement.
{"formula": "KLiRhF6", "space_group": "P312", "property": "effective masses", "method": {"name": "r²SCAN without spin–orbit coupling or phonons, as the bare bands' conductivity masses, averaged over each edge's carriers at 300 K", "program": "The DFT code and BoltzTraP2 26.3.1"}, "notes": ["A carrier's mass is the harmonic mean over directions.", "The distance to the next band is the least at one k-point, among the states within 0.1 eV of the edge.", "A density-of-states mass is that of one band with both spins which would hold as many carriers.", "The moments are held in their order, which a real crystal may have lost at 300 K. Another order, even of nearly the same energy, can halve or double a heavy mass.", "The remaining notes are on the crystal's structure and ground state.", "r²SCAN can choose the wrong magnetic order, or give one to a crystal that really has none."], "caution": "Some of these results are doubtful; see the notes after them.", "structure": {"cell": {"a": 5.194, "c": 5.827}, "sites": [["K", "1a", 0, 0, 0], ["Li", "1d", "1/3", "2/3", 0.5], ["Rh", "1f", "2/3", "1/3", 0.5], ["F", "6l", 0.3697, 0.0187, 0.3156]], "relaxed_in": "r²SCAN", "starting_structure": "a calculated one from the Alexandria database"}, "values": {"electron_mass_mₑ": 16, "electron_masses_by_direction_mₑ": {"in the ab plane": 13, "along c": 29}, "electron_density_of_states_mass_mₑ": 6.5, "effective_density_of_conduction_states_at_300_K_per_cm3": 4.1e+20, "conduction_bottom_at": "Γ", "distance_to_the_next_conduction_band_of_its_spin_eV": 2.59, "distance_to_the_conduction_bottom_of_the_other_spin_eV": 2.39, "hole_mass_mₑ": 21, "hole_masses_by_direction_mₑ": {"in the ab plane": 17, "along c": 38}, "hole_density_of_states_mass_mₑ": 13, "effective_density_of_valence_states_at_300_K_per_cm3": 1.2e+21, "valence_top_at": "M", "distance_to_the_next_valence_band_of_its_spin_eV": 0.01, "distance_to_the_valence_top_of_the_other_spin_eV": 0.35}, "ground_state": {"method": "r²SCAN", "program": "dft", "energy_above_hull_meV_per_atom": 24, "magnetic_order": "ferromagnetic", "kind_of_order_is_decided_in_this_method": false}, "notes_on_the_results": {"notes": ["HSE06 puts the conduction bottom at M, so the electrons' masses may differ from these.", "The gap of these bands, 0.38 eV, is well under HSE06's, 2.27, so their edges may be other states than the real ones, or have other shapes.", "The remaining notes are on the crystal's structure and ground state.", "The magnetic order is undecided, since the lowest states are too close to rank with confidence.", "Without a U, the gap in r²SCAN of a compound with moments on an open d shell can be several times too narrow.", "The ground state leaves out spin–orbit coupling, which is strong on Rh, and can change or remove the moments, and with them the order and any gap."], "on_the_method": {"known_error": "We have no test on magnets or on bands as narrow as its electrons' and holes', whose masses depend strongly on the functional, and whose real carriers often hop as small polarons."}}, "run_times": {"this_property": ["r²SCAN single point with band energies, 4 runs (9 atoms, 392 k-points, spin-polarised): from 12 s (bands at 55 k-points) to 34 s (bands at 320 k-points) on 16 vCPUs (Intel Xeon), summing to 80 s.", "BoltzTraP2, band interpolation and Boltzmann transport (9 atoms, 5 bands, 80 irreducible k-points): 7 s on 4 vCPUs (Intel Xeon).", "Together these used 22 vCPU-minutes."]}}